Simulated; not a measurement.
{"formula": "YCoO3", "space_group": "Pnma", "property": "point defect", "of": {"defect": "O vacancy", "site": ["O", "8d", 0.2, 0.5488, 0.6945]}, "method": {"name": "r²SCAN supercell at one k-point, searched from several starting structures in PBEsol, corrected for its size, and set against HSE06's band edges", "program": "VASP 6.6.1, with our DFT code for the band edges and the permittivity, and pydefect 0.10.1 for the correction", "known_error": "Seven anion vacancies' levels were 0.6 eV from measured ones on average; formation energies were 0.5 eV off for Schottky and Frenkel pairs, nearly all in halides, and a like calculation of neutral oxygen vacancies was 0.8 eV off."}, "notes": ["The remaining notes are on the crystal's structure and ground state.", "A real form can lie above another if it is made at high pressure or temperature. DFT can also misrank two forms, as r²SCAN puts rutile above anatase, and hcp Co above bcc."], "caution": "Some of these results are doubtful; see the notes after them.", "values": {"stable_charges": null, "transition_levels": null, "formation_energy_with_fermi_level_at_valence_band_top_eV": null, "formation_energy_with_fermi_level_in_mid_gap_eV": null}, "structure": {"cell": {"a": 5.413, "b": 7.358, "c": 5.131}, "sites": [["Y", "4c", 0.0697, 0.25, 0.4816], ["Co", "4a", 0, 0, 0], ["O", "4c", 0.4739, 0.25, 0.5968], ["O", "8d", 0.2, 0.5488, 0.6945]], "relaxed_in": "r²SCAN", "starting_structure": "a calculated one from the Materials Project"}, "ground_state": {"method": "r²SCAN", "program": "our DFT code", "energy_above_hull_meV_per_atom": 14, "magnetic_order": "none"}, "notes_on_the_results": {"notes": ["Charges from +2 to −2 were calculated, in a supercell of 80 atoms whose images lie 10.3 Å apart. There, at one mean-value k-point, away from Γ, VASP relaxed 16 defect structures with PBEsol, and then, with r²SCAN, the best at each charge that the defect held. A relaxation stops, often at its first step in the second functional, once it is predicted to gain under 4 meV more in the first or 8 meV in the second, and that gain is counted. One that runs out of steps may have up to 50 meV left. The size correction (after Kumagai and Oba) uses a static permittivity of 16.7 to 17.5 by axis. Of two sites it is on the one that is lowest at a charge of +2, by 0.06 eV in PBEsol. Its other charges were started only there, and on another site its levels may differ.", "The band edges are HSE06's, by our DFT code, 3.2 eV apart. Aligned by the mean electrostatic potential, HSE06's valence-band top lies 1.65 eV below r²SCAN's, and its conduction-band bottom 0.54 eV above r²SCAN's, whose gap is 0.98 eV with the supercell's settings. Unless it is said below, a deep level stays put while those edges move, so its depth changes by that edge's shift.", "The defect's levels aren't settled, since at a charge of +1 a run didn't finish or didn't settle.", "The study goes on without counting those runs of the defect, so none of the numbers below is settled. As the Fermi level rises through the gap, the defect's charge goes from +2 to +1, then 0. (+2/+1) lies 1.91 eV above the valence-band top and 1.26 eV below the conduction-band bottom. (+1/0) lies 1.98 eV above the valence-band top and 1.19 eV below the conduction-band bottom.", "At a charge of +2, with four unpaired electrons and 73% of the atoms' spin on two Co, its 2 nearest Co (at first 1.94 Å away) move about 0.1 Å outwards, and its nearest Y (at first 2.27 Å away) moves about 0.1 Å outwards. At a charge of +1, with three unpaired electrons and 70% of the atoms' spin on two Co, its 2 nearest Co (at first 1.94 Å away) move by under 0.05 Å on average, and its nearest Y (at first 2.27 Å away) moves about 0.05 Å outwards. At a charge of 0, with four unpaired electrons and 54% of the atoms' spin on one Co, its 2 nearest Co (at first 1.94 Å away) move by under 0.05 Å on average, and its nearest Y (at first 2.27 Å away) moves about 0.05 Å outwards.", "Formation energy, not settled: 1.58 eV with the Fermi level in mid-gap (−1.59 eV at the valence-band top and 2.29 eV at the conduction-band bottom), with a chemical potential, counted from the element at 0 K, of −1.09 eV for O, in equilibrium with solid Y₂O₃ from the Materials Project and solid Co₃O₄ from the Materials Project. By these energies the crystal can't form from O₂ at 1000 K and 1 bar (−1.10 eV for O), so the growth that needs the least of that gas is taken, whether or not it is the best. Where the energy is below zero, the defect would form until it had moved the Fermi level.", "At a charge of +1 the defect can capture a hole from the valence-band top, which frees 1.91 eV. Its luminescence isn't settled, since its levels aren't, so these numbers are only for information. The atoms then move, by 1.6 amu^½ Å in mass-weighted distance, and give 0.32 eV to phonons, so the emission peaks at 1.59 eV. Of that relaxation, 0.11 eV is the correction for the cell's size, mostly for the ions' polarisation beyond it. The motion and its forces are only those within the cell. By the forces that set off that motion, the phonons' mean energy is 46 meV, and so the Huang–Rhys factor is 6.9. That makes the band 0.28 eV wide at half its height in the cold, and 0.34 eV at 300 K. The two states' parabolas cross 2.0 eV up, which is the classical barrier to capture without light. Any error in HSE06's gap passes into these energies.", "At a charge of +1 at least one starting structure didn't settle, or rearranged the whole cell, and is left out. The spin isn't settled, since with one unpaired electron the charge of +1 lies only about 0.04 eV higher than with three.", "Each charge's spin was chosen at a k-point that splits degenerate levels, and in PBEsol unless another came close there, so a higher one may be the true one. The host's Co may turn high-spin beside a defect, which wasn't sought, so lower states may have been missed.", "The remaining notes are on the crystal's structure and ground state.", "The crystal lies 14 meV per atom above another structure of this formula, one from our own calculations in space group P2_1/m.", "At its size, the gap in r²SCAN is typically 20 to 40% too narrow, by our tests, and can be under half the real one."]}, "run_times": {"this_property": ["Our DFT code, r²SCAN single point, 2 runs (20 atoms): 9 s (54 k-points) and 15 s (200 k-points) on 4 vCPUs (AMD EPYC).", "Our DFT code, HSE06 single point with band energies (20 atoms, 90 k-points, bands at 4 k-points): 3.4 min on 16 vCPUs (AMD EPYC).", "Our DFT code, r²SCAN single point with band energies (20 atoms, 96 k-points, bands at 4 k-points): 21 s on 4 vCPUs (AMD EPYC).", "Our DFT code, r²SCAN DFPT Γ-point phonons, permittivity and Born charges with their ground state (20 atoms, 120 k-points, further k-points of its own for the field's response): 3.2 min on 16 vCPUs (AMD EPYC).", "pydefect, finite-size charge corrections, 17 runs: 2 to 4 s each on 4 vCPUs, summing to 37 s.", "Its runs, timed or not, include those on the perfect crystal, and any on an element, but not those behind its hull of competing phases."]}}